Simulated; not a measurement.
{"reaction": "[Si(C₂O₄)(OH)₃]⁻ + C₂H₂O₄ ⇌ [Si(C₂O₄)₂(OH)(H₂O)]⁻ + H₂O", "what": "Exchange of hydroxide, oxide or water for C₂H₂O₄, to give Si(IV) with 2 × oxalate, at a net charge of −1", "ligand": {"name": "oxalate", "as_a_neutral_molecule": "C₂H₂O₄", "SMILES_without_its_movable_protons,_and_with_its_donors_numbered": "[O-:1]C(=[O:2])C([O-:3])=[O:4]"}, "about": "An equilibrium in water at 25 °C and infinite dilution, of the sort that decides what wet etches, cleans and polishes dissolve and keep in solution. A complex here has one central atom, and is given in its lowest form found, with whatever number of bound waters that has. Ions and ligands are crossed to fill series, so many of these species would really precipitate, polymerise or react further, or form too slowly to be seen, and none of that is considered.", "series": ["Exchange of hydroxide, oxide or water for C₂H₂O₄, to give M(IV) with 2 × oxalate, at a net charge of −1", "Exchange of hydroxide, oxide or water for L, with a charge of 0, to give Si(IV) with 2 × L, at a net charge of −1", "Exchange of hydroxide, oxide or water for C₂H₂O₄, to give Si(IV) with n × oxalate, at a net charge of −1", "Exchange of hydroxide, oxide or water for C₂H₂O₄, to give Si(IV) with 2 × oxalate, at a net charge of q"], "method": {"solvent": "There are two models of the water, both inside a continuum. The fuller one gives each solute 12 explicit outer waters, beyond any that are bound to its centre. The other has no outer waters. The continuum has no hydrogen bonds, and hydrates small or highly charged ions too weakly, so without outer waters a reaction that neutralises charge is often too favourable by many powers of ten.", "structures": "The learned potential OrbMol-v2, with a cheap continuum and corrections from DFT, searched the number of bound waters, the donors, the protons' places, the shape and the conformation. The lowest forms were then relaxed in B3LYP-D4 by PySCF, in C-PCM water with SMD's radii, with def2-SVP on H to F, def2-TZVP on heavier atoms (less the main groups' f functions), and diffuse functions on N, chalcogens and halogens. They were ranked by their free energy in ωB97M-V, the main method, less 8 kJ/mol for each bound water, which is our estimate of its gain from outer waters. The lowest was given outer waters, as were any close second and any likely form with one or two more bound waters, which may last only among outer ones. The lowest of those was then taken, by that method and the potential's vibrations, or by DFT's own where those were in doubt. It's used in every method. The model with no outer waters uses the form from which that cluster was begun, which needn't be its own lowest. Except under its clusters, a species is described below as it is with no outer waters.", "outer_waters": "The learned potential searched about 250 arrangements of the outer waters on that form, and B3LYP-D4 relaxed the whole of the likeliest cluster in which the solute keeps its protons and ligands. Its vibrations are from one-sided differences of DFT's forces, less the potential's estimate of their anharmonic error. A solute X has the chemical potential of X(H₂O)₁₂, less that of (H₂O)₁₂ at a twelfth of the liquid's concentration. One minimum so stands for the liquid's many arrangements. Bound waters may come off as it relaxes, which leaves more than 12 outer ones, and those further ones are subtracted at water's own chemical potential. The solute's conformation isn't searched again among the waters, so it may keep an inner hydrogen bond that they would really open. A free ligand, or an ion with only water's ligands, usually has the mean of two or three independent searches. Any CCSD(T) value with outer waters is ωB97M-V's, plus what CCSD(T) changes in the reaction without them, in which each proton is for this counted as H₃O⁺ less H₂O. There is none if a species has another form among the waters.", "free_energies": "All methods share the terms for nuclear motion: a rigid rotor with B3LYP-D4's unscaled harmonic vibrations, from differences of its forces, with Grimme's free-rotor entropy for modes under about 100 cm⁻¹. Small imaginary wavenumbers, which waters' nearly free turns often give, count as real. The terms include the spin's multiplicity and the symmetry number, which for a complex and its clusters is that of its donors on the nearest ideal polyhedron, halved if it's chiral and its ligand isn't. A linear complex has the whole molecule's, if that is larger. Other forms, conformers and orbital degeneracy aren't counted. Solutes are at 1 mol/L, and water is the pure liquid.", "energies": "Final energies are single points by PySCF, in the def2-TZVPD basis with density fitting, in SMD's continuum of water at 25 °C, with SMD18's radii for Br and I and at least 2 Å for each metal. Elements past Kr have def2's scalar-relativistic core potentials, and there is no other relativity, no spin–orbit coupling and no counterpoise correction. The second continuum is C-PCM, with 1.2 times the van der Waals radii (1.32 Å for H, and at least 2.4 Å for metals) and no surface tensions. The values in a vacuum are on the same structures. There most ions with two or more negative charges don't bind their last electrons, which only the basis holds in. CCSD(T) is a composite estimate of its basis limit in a vacuum, with ωB97M-V's solvation energy added: Hartree–Fock in quadruple zeta, MP2's correlation extrapolated from triple and quadruple zeta (both by PySCF), and Psi4's DLPNO-CCSD(T) less its local MP2 in triple zeta, with its normal cut-offs, but for a tight one on pairs and looser ones on triples. The bases are jun-cc-pV(n+d)Z for H, B to F and Al to Cl, cc-pwCVnZ for the d block, and aug-cc-pwCVnZ less its highest diffuse shell for the heavier p block, with core potentials from Cu on. The d block's outer cores and the heavier p block's d shells are correlated, and other cores are frozen. On 14 small reactions of ours, the local approximation was 0.014 eV (0.6% of their mean size) from canonical CCSD(T) on average, and at most 0.04 eV (3%), and bound every complex a little too weakly.", "water": "With outer waters, a water molecule's chemical potential is the step from (H₂O)₁₂ to (H₂O)₁₃, by the means of about 16 searches of each. Without them, it's that of one molecule in the continuum, at 55.34 mol/L.", "properties": "Charges, spins and Wiberg's bond orders are of ωB97M-V's orbitals in SMD, in intrinsic atomic orbitals that are built on the free atoms' Hartree–Fock orbitals. The frontier levels are that calculation's too, where the lowest empty one is often a diffuse state, and the dipole is about the centre of mass.", "tests": "Of 464 species that were searched again with twice the starts, 13 came out over 14 kJ/mol lower with outer waters, which is 2.5 powers of ten in a constant, and 13 as much higher. The largest fall was 25 kJ/mol. Of 925 searches of outer waters on ions that had several, 1 ended over 25 kJ/mol above their middle one, or the lower of two. Such a stray is left out, but wouldn't be noticed in a complex with a ligand, which nearly always has only one. In 189 reactions with no outer waters, ωB97M-V/def2-QZVPPD was 2.9 kJ/mol from the main method on average (4.2% of their free energies' mean size). In 189 reactions with no outer waters, ωB97M-V by Psi4 was 0.9 kJ/mol from the main method on average (1.3% of their free energies' mean size).", "runs": "The runs below include those on rival forms, whose warnings needn't apply to the forms that are used."}, "results": [{"model": "with 12 outer waters", "equation": "[Si(C₂O₄)(OH)₃]⁻ + C₂H₂O₄ ⇌ [Si(C₂O₄)₂(OH)(H₂O)]⁻ + H₂O", "known_error": "We found too few measured constants of this sort to check it. As a rough guide, this is the check of our binding constants. Against 553 binding constants that were measured, or follow from measured constants, ωB97M-V's values with 12 outer waters were 2.5 powers of ten off on average (50% of their mean size), with a mean error of +1.8.", "scatter": "Independent searches of one solute's outer waters scatter by about 6 kJ/mol, which here is a standard deviation of about 1.5 in the value.", "log₁₀ K of exchange": {"ωB97M-V": 3.5, "PBE0-D3(BJ)": 3.8, "r²SCAN-D4": 2.6, "CCSD(T)": 3.2}, "agreement": "The 4 methods agree in sign, and span 1.2, or 34% of ωB97M-V's value. They share the structures and the model of the water, whose errors aren't in that spread."}, {"model": "with no outer waters", "equation": "[Si(C₂O₄)(OH)₃]⁻ + C₂H₂O₄ ⇌ [Si(C₂O₄)₂(OH)(H₂O)]⁻ + H₂O", "known_error": "We found too few measured constants of this sort to check it. As a rough guide, this is the check of our binding constants. Against 553 binding constants that were measured, or follow from measured constants, ωB97M-V's values with no outer waters were 9.3 powers of ten off on average (185% of their mean size), with a mean error of +9.3.", "log₁₀ K of exchange": {"ωB97M-V": 3.7, "PBE0-D3(BJ)": 3.2, "r²SCAN-D4": 3.2, "LC-ωPBE-D3(BJ)": 4.2, "CCSD(T)": 3.3}, "agreement": "The 5 methods agree in sign, and span 1.0, or 27% of ωB97M-V's value. They share the structures and the model of the water, whose errors aren't in that spread.", "in_another_continuum": {"ωB97M-V in C-PCM": 3.4}}], "free_energy's_parts_kJ_per_mol": {"ωB97M-V energy in a vacuum": -33.3, "ωB97M-V SMD solvation": -10.0, "B3LYP-D4 nuclear motion, with spin and symmetry": 22.3, "total with no outer waters": -21.0, "ωB97M-V change to the model with outer waters": 0.7, "total with 12 outer waters": -20.2}, "species": [{"species": "[Si(C₂O₄)(OH)₃]⁻", "spin": "singlet", "coordination_number": 5, "shape": "trigonal bipyramidal", "opposite_each_other": ["OH and carboxyl O of C₂O₄"], "bonds_to_the_centre": [{"donor": "carboxyl O of C₂O₄", "B3LYP-D4_lengths_Å": [1.761, 1.89], "ωB97M-V_bond_orders": [0.53, 0.4]}, {"donor": "OH", "B3LYP-D4_lengths_Å": [1.661, 1.664, 1.704], "ωB97M-V_bond_orders": [0.72, 0.72, 0.64]}], "ωB97M-V_charges_e": {"Si": 1.9, "C₂O₄": -1.33, "OH, on average": -0.52}, "most_positive_proton": {"on": "O", "ωB97M-V_charge_e": 0.411, "B3LYP-D4_bond_length_Å": 0.969}, "ωB97M-V_levels_eV": {"highest filled": -10.278, "lowest empty": 0.764}, "ωB97M-V_dipole_D": 8.38, "ωB97M-V_SMD_solvation_energy_kJ_per_mol": -255.7, "CCSD_T1_diagnostic": 0.0151, "B3LYP-D4_zero_point_energy_kJ_per_mol": 187.5, "symmetry_number": 1, "searched": {"relaxations by the learned potential": 660, "constitutions ranked by DFT": 32, "forms that DFT began to relax": 13}, "its_clusters_with_outer_waters": [{"hydrogen_bonds_given_to_the_outer_waters": 3, "hydrogen_bonds_taken_from_them": 6, "ωB97M-V_charge_on_them_e": -0.14, "B3LYP-D4_bonds_to_the_centre_Å": {"carboxyl O of C₂O₄": [1.76, 1.884], "OH": [1.652, 1.655, 1.717]}, "ωB97M-V_chemical_potential_less_that_with_no_outer_waters_kJ_per_mol": 1.6}]}, {"species": "C₂H₂O₄", "spin": "singlet", "the_ligands'_movable_protons_are_on": {"carboxyl O": 2}, "most_positive_proton": {"on": "O", "ωB97M-V_charge_e": 0.444, "B3LYP-D4_bond_length_Å": 0.978}, "ωB97M-V_most_negative_donor's_charge_e": -0.55, "ωB97M-V_levels_eV": {"highest filled": -10.83, "lowest empty": 0.26}, "ωB97M-V_dipole_D": 4.28, "ωB97M-V_SMD_solvation_energy_kJ_per_mol": -45.9, "CCSD_T1_diagnostic": 0.0162, "B3LYP-D4_zero_point_energy_kJ_per_mol": 126.8, "symmetry_number": 1, "searched": {"relaxations by the learned potential": 176, "constitutions ranked by DFT": 1, "forms that DFT began to relax": 4}, "its_clusters_with_outer_waters": [{"hydrogen_bonds_given_to_the_outer_waters": 2, "hydrogen_bonds_taken_from_them": 3, "ωB97M-V_charge_on_them_e": 0.19, "ωB97M-V_chemical_potential_less_that_with_no_outer_waters_kJ_per_mol": -1.9}, {"hydrogen_bonds_given_to_the_outer_waters": 2, "hydrogen_bonds_taken_from_them": 2, "ωB97M-V_charge_on_them_e": 0.16, "ωB97M-V_chemical_potential_less_that_with_no_outer_waters_kJ_per_mol": -6.9}, {"hydrogen_bonds_given_to_the_outer_waters": 2, "hydrogen_bonds_taken_from_them": 4, "ωB97M-V_charge_on_them_e": 0.23, "ωB97M-V_chemical_potential_less_that_with_no_outer_waters_kJ_per_mol": -8.8}]}, {"species": "[Si(C₂O₄)₂(OH)(H₂O)]⁻", "spin": "singlet", "coordination_number": 6, "shape": "octahedral", "opposite_each_other": ["H₂O and carboxyl O of C₂O₄", "OH and carboxyl O of C₂O₄", "carboxyl O of C₂O₄ and carboxyl O of C₂O₄"], "bonds_to_the_centre": [{"donor": "carboxyl O of C₂O₄", "B3LYP-D4_lengths_Å": [1.781, 1.785, 1.798, 1.813], "ωB97M-V_bond_orders": [0.49, 0.5, 0.48, 0.48]}, {"donor": "OH", "B3LYP-D4_lengths_Å": [1.679], "ωB97M-V_bond_orders": [0.67]}, {"donor": "H₂O", "B3LYP-D4_lengths_Å": [1.902], "ωB97M-V_bond_orders": [0.38]}], "ωB97M-V_charges_e": {"Si": 1.86, "C₂O₄, on average": -1.29, "OH": -0.53, "H₂O": 0.25}, "most_positive_proton": {"on": "O", "ωB97M-V_charge_e": 0.458, "B3LYP-D4_bond_length_Å": 0.974}, "ωB97M-V_levels_eV": {"highest filled": -10.388, "lowest empty": 0.553}, "ωB97M-V_dipole_D": 12.45, "ωB97M-V_SMD_solvation_energy_kJ_per_mol": -280.8, "CCSD_T1_diagnostic": 0.016, "B3LYP-D4_zero_point_energy_kJ_per_mol": 255.0, "symmetry_number": 0.5, "searched": {"relaxations by the learned potential": 308, "constitutions ranked by DFT": 21, "forms that DFT began to relax": 9}, "other_forms": [{"form": "[Si(C₂O₄)₂(OH)]⁻", "spin": "singlet", "shape": "trigonal bipyramidal", "donors": {"carboxyl O of C₂O₄": 4, "OH": 1}, "free_energy_above_it_with_no_outer_waters_kJ_per_mol": {"ωB97M-V": -3.4, "PBE0-D3(BJ)": -7.8, "r²SCAN-D4": -2.4, "LC-ωPBE-D3(BJ)": -4.5}}, {"form": "[Si(C₂HO₄)(C₂O₄)(OH)₂]⁻", "spin": "singlet", "shape": "trigonal bipyramidal", "donors": {"carboxyl O of C₂O₄": 2, "carboxyl O of C₂HO₄": 1, "OH": 2}, "the_ligands'_movable_protons_are_on": {"carboxyl O": 1}, "free_energy_above_it_with_no_outer_waters_kJ_per_mol": {"ωB97M-V": 11.3, "PBE0-D3(BJ)": 9.1, "r²SCAN-D4": 9.0, "LC-ωPBE-D3(BJ)": 14.1}}], "B3LYP-D4_harmonic_wavenumbers_cm⁻¹": "50 70 76 104 185 215 240 253 291 296 305 318 337 351 354 362 380 429 450 481 488 534 551 618 626 635 637 768 813 829 836 845 848 912 924 938 1259 1280 1352 1382 1579 1764 1768 1785 1802 3704 3777 3826", "B3LYP-D4_atoms_Å": "Si 0.000 0.000 0.000; O -1.362 0.326 -1.100; C -1.808 -0.701 -1.772; O -2.734 -0.689 -2.558; C -0.988 -1.976 -1.435; O -0.055 -1.706 -0.566; O -1.212 -3.062 -1.932; O 1.472 -0.320 0.956; C 2.620 -0.185 0.347; O 3.714 -0.385 0.834; C 2.399 0.281 -1.114; O 1.127 0.428 -1.355; O 3.305 0.476 -1.900; O -1.012 -0.178 1.327; O 0.093 1.862 0.376; H -0.578 -0.447 2.148; H 0.263 2.493 -0.347; H -0.621 2.221 0.933", "forms_compared_with_outer_waters": {"about": "Each is from its own search, and as DFT left it. Their free energies are by ωB97M-V and the learned potential's vibrations, and are unsure by about 10 kJ/mol. ", "forms": [{"form": "[Si(C₂O₄)₂(OH)(H₂O)]⁻", "spin": "singlet", "shape": "octahedral", "donors": {"carboxyl O of C₂O₄": 4, "OH": 1, "H₂O": 1}, "free_energy_kJ_per_mol": 0}, {"form": "[Si(C₂O₄)₂(OH)]⁻", "spin": "singlet", "shape": "trigonal bipyramidal", "donors": {"carboxyl O of C₂O₄": 4, "OH": 1}, "free_energy_kJ_per_mol": 18}]}, "its_clusters_with_outer_waters": [{"hydrogen_bonds_given_to_the_outer_waters": 3, "hydrogen_bonds_taken_from_them": 5, "ωB97M-V_charge_on_them_e": 0.06, "B3LYP-D4_bonds_to_the_centre_Å": {"carboxyl O of C₂O₄": [1.779, 1.782, 1.83, 1.843], "OH": [1.688], "H₂O": [1.816]}, "ωB97M-V_chemical_potential_less_that_with_no_outer_waters_kJ_per_mol": -12.5}], "the_first_cluster's_B3LYP-D4_atoms_Å": "Si 0.000 0.000 0.000; O -1.508 0.184 -0.932; C -1.973 -0.884 -1.498; O -3.021 -0.942 -2.122; C -1.029 -2.092 -1.261; O 0.008 -1.735 -0.582; O -1.273 -3.221 -1.662; O 1.613 -0.164 0.731; C 2.645 0.057 -0.033; O 3.808 0.034 0.325; C 2.195 0.387 -1.478; O 0.903 0.406 -1.554; O 2.982 0.602 -2.384; O -0.816 -0.414 1.418; O -0.028 1.781 0.353; H -0.315 -0.385 2.265; H -0.935 2.254 0.250; H 0.354 2.019 1.261; O -1.330 -3.585 -5.155; H -1.528 -3.676 -6.099; H -2.200 -3.391 -4.735; O 1.059 2.210 2.694; H 0.888 1.377 3.204; H 0.703 2.935 3.229; O 2.555 -2.088 3.244; H 2.476 -2.589 2.393; H 2.655 -2.766 3.929; O -3.062 -1.870 1.423; H -3.051 -2.483 2.172; H -2.206 -1.368 1.477; O -2.263 3.002 0.047; H -2.570 3.418 0.867; H -3.017 2.424 -0.257; O 0.639 -0.259 3.733; H 0.209 -0.465 4.576; H 1.348 -0.945 3.601; O -3.723 -3.037 -3.846; H -3.488 -2.331 -3.205; H -4.391 -2.636 -4.422; O 0.421 -4.944 -0.159; H -0.176 -4.397 -0.715; H -0.150 -5.307 0.534; O 2.502 -3.414 0.843; H 1.734 -3.944 0.517; H 3.251 -4.027 0.825; O -4.342 1.459 -0.808; H -3.982 0.778 -1.405; H -4.622 0.948 -0.007; O 3.887 1.850 2.656; H 2.926 2.041 2.662; H 3.985 1.172 1.964; O -5.042 -0.008 1.405; H -4.958 0.516 2.216; H -4.330 -0.697 1.470"}], "run_times": ["a search by a learned potential (OrbMol-v2, with a cheap continuum), with single points by B3LYP-D4 in C-PCM water in PySCF (19 atoms): 243 s on 16 vCPUs (AMD EPYC).", "relaxation of the likeliest forms by B3LYP-D4 in C-PCM water, in PySCF, 3 runs (16 to 21 atoms): 216 to 676 s each on 8 vCPUs (AMD EPYC, Intel Xeon).", "a search by a learned potential (OrbMol-v2, with a cheap continuum), with single points and forces by B3LYP-D4 in C-PCM water in PySCF, 3 runs (19 to 24 atoms): 188 to 626 s each on 16 vCPUs (AMD EPYC, Intel Xeon).", "a search by a learned potential (OrbMol-v2, with a cheap continuum), with single points by B3LYP-D4 in C-PCM water in PySCF, 2 runs (3 to 8 atoms): 18 to 63 s each on 8 vCPUs (AMD EPYC).", "relaxation of the likeliest forms by B3LYP-D4 in C-PCM water, in PySCF, 2 runs (3 to 8 atoms): 17 to 76 s each on 4 vCPUs (AMD EPYC).", "vibrations by B3LYP-D4 in C-PCM water, in PySCF, 2 runs (3 to 8 atoms): 5 to 92 s each on 4 vCPUs (AMD EPYC).", "def2-TZVPD single points in PySCF, in four functionals in SMD water, and in ωB97M-V also in C-PCM and a vacuum, 11 runs (3 to 18 atoms): 11 to 995 s each on 4 vCPUs (AMD EPYC).", "vibrations by B3LYP-D4 in C-PCM water, in PySCF, 4 runs (13 to 18 atoms): 126 to 559 s each on 16 vCPUs (AMD EPYC, Intel Xeon).", "a search for forms with more bound waters by a learned potential (OrbMol-v2, with a cheap continuum), with single points by B3LYP-D4 in C-PCM water in PySCF (16 atoms): 35 s on 8 vCPUs (AMD EPYC).", "a search of outer waters by a learned potential (OrbMol-v2, with a cheap continuum), 6 runs (44 to 54 atoms): 607 to 952 s each on 32 vCPUs (AMD EPYC, Intel Xeon).", "relaxation with outer waters by B3LYP-D4 in C-PCM water, in PySCF, 6 runs (44 to 54 atoms): 292 to 1,184 s each on 16 vCPUs (AMD EPYC, Intel Xeon).", "vibrations with outer waters by B3LYP-D4 in C-PCM water, in PySCF, 8 runs (44 to 54 atoms): 1,257 to 1,764 s each on 32 vCPUs (AMD EPYC, Intel Xeon).", "def2-TZVPD single points in PySCF, in three functionals in SMD water, 4 runs (44 to 49 atoms): 649 to 788 s each on 16 vCPUs (AMD EPYC, Intel Xeon).", "def2-TZVPD single points in PySCF, in three functionals in SMD water, 2 runs (51 to 54 atoms): 709 to 984 s each on 32 vCPUs (AMD EPYC)."]}